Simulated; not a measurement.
{"formula": "MgO", "space_group": "Fm-3m", "property": "point defect", "of": {"defect": "Co on Mg's site"}, "method": {"name": "DD-RSH-CAM supercell at one k-point, with the atoms relaxed from where r²SCAN left them after a search in PBEsol, and corrected for its size, with r²SCAN's changes of energy in a larger supercell of 160 atoms", "program": "VASP 6.6.1, with our DFT code for the band gap and the permittivities, and pydefect 0.10.1 for the correction", "known_error": "Only four levels of V to Ni in semiconductors were checked, which were 0.5 eV from measured ones on average and up to 1.2; those tests had no larger supercell and no relaxation in the hybrid. This method failed a later check on 3d metals on a host atom's site, though it would have passed without the cases in Ge. It missed 4 of 13 measured levels, and we allowed at most a fifth. With each missed one put at a band edge, it was off by 27% of the gap on average, and a guess of mid-gap by 28%. That leaves out 32 more, which it hadn't settled or hadn't been run for. Of the 8 in hosts other than Ge it missed 1, and was off by 19%, against that guess's 23%."}, "notes": ["VASP then relaxed the perfect cell and five of the defect's structures in DD-RSH-CAM, on the same lattice. The perfect cell's atoms hardly moved. The valence-band top is the perfect cell's highest level, moved by r²SCAN's step from its k-point to the true top, and the gap of 8.6 eV is DD-RSH-CAM's by our DFT code. DD-RSH-CAM's share of exact exchange falls from 100% at short range to 33% at long range, which is the inverse of the crystal's electronic permittivity, and is half way between at 0.3 Å.", "In our tests on nine oxides of Zn, Cd or main-group metals, DD-RSH-CAM's gap was always wider than the measured one, by 0.7 eV on average. So this gap may be too wide, and levels may lie nearer one edge or both than is given.", "The remaining notes are on the crystal's structure and ground state.", "The gap in r²SCAN is typically 20 to 30% too narrow, by our tests."], "caution": "Some of these results are doubtful; see the notes after them.", "values": {"host_band_gap_eV": 8.57, "stable_charges": null, "transition_levels": [{"charges": "+3/+2", "above_valence_band_eV": null, "below_conduction_band_eV": null}, {"charges": "+2/+1", "above_valence_band_eV": null, "below_conduction_band_eV": null}, {"charges": "+1/0", "above_valence_band_eV": null, "below_conduction_band_eV": null}, {"charges": "0/-1", "above_valence_band_eV": null, "below_conduction_band_eV": null}]}, "structure": {"cell": {"a": 4.204}, "sites": [["Mg", "4a", 0, 0, 0], ["O", "4b", 0.5, 0.5, 0.5]], "relaxed_in": "r²SCAN", "starting_structure": "a measured one from the Crystallography Open Database"}, "ground_state": {"method": "r²SCAN", "program": "our DFT code", "energy_above_hull_meV_per_atom": 0, "magnetic_order": "none"}, "notes_on_the_results": {"notes": ["Charges from +3 to −1 were calculated, in a supercell of 78 atoms whose images lie 9.9 Å apart. There, at one mean-value k-point, away from Γ, VASP relaxed 23 defect structures with PBEsol, and then, with r²SCAN, the best at each charge that the defect held. A relaxation stops, often at its first step in the second functional, once it is predicted to gain under 4 meV more in the first or 8 meV in the second, and that gain is counted. One that runs out of steps may have up to 50 meV left. The size correction (after Kumagai and Oba) uses a static permittivity of 9.8.", "With r²SCAN, VASP also relaxed the states that are stable or nearly so in a larger supercell, of 160 atoms whose images lie 12.6 Å apart, and corrected them likewise. That changed their energies by −0.13 eV at +2, −0.02 eV at +1, −0.09 eV at 0 and −0.02 eV at −1. DD-RSH-CAM wasn't run in that cell, and its energies at those charges are given the same changes. A still larger cell might move a level by up to as much again, either way.", "As the Fermi level rises through the gap, the defect's charge seems to go from +3 to +2, then +1, then 0, then −1. (+3/+2) isn't settled, and came out 0.65 eV above the valence-band top and 7.92 eV below the conduction-band bottom. (+2/+1) isn't settled, and came out 1.20 eV above the valence-band top and 7.37 eV below the conduction-band bottom. (+1/0) isn't settled, and came out 1.41 eV above the valence-band top and 7.16 eV below the conduction-band bottom. (0/−1) isn't settled, and came out 7.71 eV above the valence-band top and 0.85 eV below the conduction-band bottom.", "Counting from the valence-band top, the study from r²SCAN's energies, in HSE06's gap of 6.5 eV, has (+2/+1) at 0.82 eV; (+1/0) at 2.41 eV; (0/−1) at 4.91 eV. That puts (+2/+1) 5.72 eV, (+1/0) 4.13 eV and (0/−1) 1.63 eV below HSE06's conduction-band bottom.", "At a charge of +1, it has 6 O at 1.96 Å, where Mg had 6 O at 2.10 Å. At a charge of 0, with three unpaired electrons and 94% of the atoms' spin on one Co, it has 6 O at 2.13 Å, where Mg had 6 O at 2.10 Å. At a charge of +2, with one unpaired electron and 64% of the atoms' spin on one Co, it has 6 O at 1.95 Å, where Mg had 6 O at 2.10 Å. At a charge of −1, with two unpaired electrons and 95% of the atoms' spin on one Co, it has 6 O at 2.22 Å, where Mg had 6 O at 2.10 Å. At a charge of +3, with two unpaired electrons and 63% of the atoms' spin on one Co, it has 6 O at 1.86 to 2.18 Å, where Mg had 6 O at 2.10 Å.", "The defect's own relaxation in DD-RSH-CAM gained 0.80 eV at +3, 0.05 eV at +2, 0.04 eV at +1, 0.04 eV at 0 and 0.01 eV at −1.", "The following capture's numbers are only for information, and aren't settled, since its level isn't. At a charge of +2 the defect can capture an electron from the conduction-band bottom, which frees 7.37 eV. The atoms then move, by 0.8 amu^½ Å in mass-weighted distance, and give 0.80 eV to phonons, so the emission peaks at 6.57 eV. Of that relaxation, 0.53 eV is the correction for the cell's size, mostly for the ions' polarisation beyond it. The motion and its forces are only those within the cell. By the forces that set off that motion, the phonons' mean energy is 72 meV, and so the Huang–Rhys factor is 11. That makes the band 0.56 eV wide at half its height in the cold, and 0.60 eV at 300 K. The two states' parabolas cross 13.5 eV up, which is the classical barrier to capture without light. Any error in DD-RSH-CAM's gap passes into these energies.", "Where Co has a partly filled d or f shell, its levels are less sure, since its starting structures and spins come from semilocal functionals, and a hybrid too can misplace such a shell. At a charge of +3 the host's own atoms have taken moments in the hybrid, which the runs without spin lack. That can make it far too stable, so these levels and energies can't be trusted.", "No charge more positive than +3 was calculated, though it may reach one, so a level may be missing. Only the nearest neighbours are listed, so longer bonds may be left out.", "The functionals r²SCAN and HSE06 agree that this defect can turn positive (a donor level) or negative (an acceptor level), and that it is stable at a charge of +2, +1, 0 and −1. A level counts here however deep it is, and needn't dope the crystal. The defect has no settled list of charges in DD-RSH-CAM. Of the levels that can be compared, (+1/0) differs most: r²SCAN and HSE06 put it 37% and 25% of the way up their gaps, and differ by 12% of the gap. Levels that aren't settled in DD-RSH-CAM are left out of this comparison, and the functionals may differ more on those. These results aren't independent: each hybrid starts from r²SCAN's structures and spins and tries no other charge, and r²SCAN takes HSE06's band edges.", "Across a series of dopants on Mg's site in this crystal, r²SCAN and HSE06 mostly agree on the trend of the levels that both give as values. Among 6 dopants, 26 pairs of those levels have the same charges and lie at least 5% of the gap apart in some functional, and both put 25 of these pairs in the same order. That leaves out any level that one of them doesn't settle, on which they may agree less. On whether a dopant can turn positive, negative, both or neither anywhere in the gap, they agree for 7 of the 9 whose stable charges both give. DD-RSH-CAM has too few of those levels to be compared.", "The remaining notes are on the crystal's structure and ground state.", "Learned potentials relaxed some other structures of this formula and put them higher, and DFT didn't calculate them, so one may still be lower."]}, "run_times": {"this_property": ["Our DFT code, r²SCAN DFPT permittivity and Born charges with their ground state (2 atoms, 8×8×8 k-mesh, further k-points of its own for the field's response): 7 s on 4 vCPUs (Intel Xeon).", "Our DFT code, RPA@r²SCAN dielectric matrix at one q-point with its ground state (2 atoms, 3×3×3 k-mesh, 167 empty bands, 150 eV screening cutoff): 1 s on 4 vCPUs (Intel Xeon).", "Our DFT code, DD-RSH-CAM single point (2 atoms, 7×7×7 k-mesh): 2 s on 16 vCPUs (Intel Xeon).", "Our DFT code, r²SCAN single point (2 atoms, 8×8×8 k-mesh): 4 s on 4 vCPUs (Intel Xeon).", "Our DFT code, HSE06 single point (2 atoms, 7×7×7 k-mesh): 2 s on 16 vCPUs (Intel Xeon).", "Our DFT code, r²SCAN single point with band energies (2 atoms, 10×10×10 k-mesh, bands at 4 k-points): 6 s on 4 vCPUs (Intel Xeon).", "Our DFT code, r²SCAN DFPT Γ-point phonons, permittivity and Born charges with their ground state (2 atoms, 8×8×8 k-mesh, further k-points of its own for the field's response): 7 s on 4 vCPUs (Intel Xeon).", "pydefect, finite-size charge corrections, 34 runs: 2 to 4 s each on 4 vCPUs (AMD EPYC), summing to 80 s.", "Its runs, timed or not, include those on the perfect crystal, and the semilocal search for the defect's structures."]}}